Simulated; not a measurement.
{"material": "amorphous B₅₉N₄₁ at 2.877 g/cm³", "family": "covalent amorphous films", "design": {"base": "B", "second": "N", "second_percent": 41, "third": null, "third_percent": 0, "fourth": null, "fourth_percent": 0, "packing": 85}, "nominal_atomic_percent": {"B": 59.0, "N": 41.0}, "method": "One cell of this glass, which learned potentials quenched from the melt and DFT then relaxed. One cell's values scatter about the glass's. Springs hindered gas molecules from forming while it was hot, and where there is Si they also hinder any O from bonding to C or H. The density is an input. So fast a quench leaves far more dangling bonds than a real film has, and the composition may really crystallise or unmix. VASP then calculated the cells in r²SCAN+rVV10 at one k-point, without spin. A cell counts as relaxed if no force is over 0.15 eV/Å. A learned potential proposes how the ions follow a strain or a field, and directions in which it slides are pinned. That can leave one cell's modulus a fifth too high. The moduli are Voigt's averages, an upper bound. Neighbours are counted within 0.4 Å of the sum of their covalent radii but not across four-membered rings, and their means are over the atoms other than hydrogen. The mean bond length averages each kind of bond's median, and leaves out bonds to hydrogen. The formation energy is from the elements' crystals and molecules, whose runs had their own cutoff and k-meshes, with no correction. The electrons' responses are plain r²SCAN's. The spectrum is of independent electrons on a finer mesh, with the empty bands raised by HSE06's shift. The index is at 633 nm, from ε∞ in a finite field, with that spectrum's dispersion. A defect's absorption can pull a cell's index below √ε∞.", "check_against_measurements": {"summary": "Against measurements on deposited films, at their measured densities, this method's mean error, and its root-mean-square error in a change, were: Young's modulus 15% high and 31% (9 cases, and 4 with no value); index 31% high and 76% (10 cases, and 7 with no value); dielectric constant κ 4% low and 23% (13 cases, and 1 with no value). Over amorphous materials of all sorts, they were 1% high and 2% for 50 bond lengths, and 1% high and 13% for 53 coordination numbers. The index did no better than predicting no change. No formation energy or thermal conductivity was compared.", "properties": {"Young's modulus": {"bar": "missed, with an error in a change of 31%, against a bar of 22% and 143% for predicting no change", "least_change_taken_as_resolved": "37%"}, "dielectric constant κ": {"bar": "missed, with an error in a change of 23%, against a bar of 15% and 40% for predicting no change", "least_change_taken_as_resolved": "27%"}, "mean bond length": {"bar": "missed, with an error in a change of 2.7% among films, against a bar of 2% and 22% for predicting no change", "least_change_taken_as_resolved": "4%"}, "mean coordination number": {"bar": "missed, with an error in a change of 13% (15% among films), against a bar of 10% and 69% for predicting no change", "least_change_taken_as_resolved": "17%"}}, "failed": {"refractive index": "an error in a change of 76%, against a bar of 3.5% and 18% for predicting no change"}}, "atoms_in_the_cell": {"B": 59, "N": 41}, "density_g_per_cm3": 2.877, "youngs_modulus_gpa": 420.368, "mean_coordination": 3.68, "mean_bond_length_angstrom": 1.57, "formation_energy_ev_per_atom": -0.655, "pressure_gpa": 3.984, "bulk_modulus_gpa": 228.652, "shear_modulus_gpa": 176.094, "failures": [], "structure_from_the_learned_potential": {"cubic_cell_side_angstrom": 8.877, "positions_angstrom": {"B": [[5.004, 4.644, 5.338], [5.981, 0.314, 6.164], [2.66, 5.719, 8.675], [7.134, 7.678, 7.722], [5.821, 1.688, 3.028], [4.792, 7.464, 4.602], [3.635, 8.454, 6.587], [8.25, 8.814, 1.091], [7.476, 1.197, 7.97], [7.873, 2.382, 1.348], [1.901, 0.813, 0.763], [2.801, 5.742, 3.03], [2.351, 4.534, 0.91], [8.074, 3.532, 7.883], [8.216, 2.961, 3.733], [1.361, 2.728, 2.321], [3.039, 7.458, 1.394], [3.69, 3.525, 2.774], [0.222, 0.876, 3.253], [3.371, 4.198, 8.333], [3.127, 7.431, 3.033], [1.149, 5.812, 4.852], [2.14, 6.905, 6.657], [2.955, 3.279, 6.843], [5.585, 2.942, 0.374], [1.061, 7.553, 8.735], [1.561, 8.444, 4.862], [8.303, 6.407, 0.782], [1.018, 1.698, 7.33], [7.917, 5.087, 8.561], [4.669, 0.546, 8.866], [6.393, 4.159, 2.599], [6.614, 0.216, 3.718], [3.844, 4.276, 4.275], [6.036, 3.045, 6.803], [3.741, 6.096, 4.522], [6.195, 2.421, 4.681], [6.711, 5.949, 0.589], [3.968, 2.209, 5.944], [0.434, 4.939, 2.548], [7.856, 5.145, 4.529], [7.819, 7.436, 5.206], [1.766, 2.23, 4.952], [0.158, 3.618, 6.434], [4.704, 8.457, 2.257], [4.551, 5.351, 1.214], [5.902, 5.172, 7.952], [3.436, 0.79, 3.871], [3.093, 2.51, 8.45], [2.178, 3.624, 3.877], [5.361, 3.695, 3.846], [8.321, 5.748, 6.952], [6.297, 6.547, 3.159], [4.78, 7.491, 8.74], [3.181, 4.54, 5.794], [8.315, 1.103, 5.506], [3.671, 2.029, 1.945], [0.17, 7.337, 3.01], [8.702, 3.693, 0.55]], "N": [[7.141, 6.323, 4.313], [5.475, 1.934, 5.941], [7.981, 4.31, 3.327], [1.631, 6.491, 7.905], [2.532, 5.911, 5.613], [4.348, 1.973, 0.33], [1.034, 3.981, 1.416], [2.206, 1.633, 1.901], [8.652, 1.11, 6.981], [5.989, 6.687, 8.296], [1.935, 8.246, 0.782], [4.811, 8.326, 5.711], [5.242, 8.495, 0.928], [6.536, 0.141, 7.508], [7.248, 0.01, 5.041], [3.169, 1.68, 4.948], [7.698, 2.451, 4.956], [0.767, 0.929, 4.634], [1.531, 5.047, 3.598], [6.397, 2.804, 1.766], [4.894, 4.38, 0.023], [3.79, 6.528, 0.516], [8.863, 4.984, 5.705], [5.989, 5.58, 1.969], [0.087, 6.272, 2.08], [4.449, 1.009, 2.801], [4.011, 8.576, 7.939], [7.841, 7.01, 6.608], [8.456, 7.736, 0.071], [1.436, 2.791, 6.38], [2.621, 8.514, 3.802], [0.539, 7.251, 4.486], [7.895, 1.133, 0.564], [5.777, 4.447, 6.57], [1.891, 1.617, 8.442], [8.806, 2.171, 2.68], [6.758, 2.668, 7.991], [2.223, 8.265, 6.217], [3.401, 4.792, 1.994], [8.594, 8.625, 2.546], [5.679, 7.88, 3.345]]}}, "structure_relaxed_by_dft": {"cubic_cell_side_angstrom": 8.877, "positions_angstrom": {"B": [[4.964, 4.649, 5.297], [5.998, 0.253, 6.157], [2.845, 5.795, 8.501], [7.248, 7.697, 7.737], [5.805, 1.756, 3.013], [4.764, 7.491, 4.549], [3.633, 8.449, 6.583], [8.278, 8.823, 1.077], [7.462, 1.194, 7.976], [7.894, 2.41, 1.326], [1.891, 0.797, 0.801], [2.776, 5.73, 3.029], [2.441, 4.268, 0.96], [7.894, 3.633, 7.824], [8.216, 2.988, 3.715], [1.392, 2.714, 2.39], [3.039, 7.448, 1.473], [3.7, 3.506, 2.775], [0.204, 0.893, 3.249], [3.327, 4.183, 8.393], [3.18, 7.393, 3.122], [1.138, 5.829, 4.843], [2.146, 6.889, 6.631], [2.874, 3.282, 6.862], [5.59, 2.917, 0.373], [1.118, 7.574, 8.746], [1.562, 8.449, 4.858], [8.305, 6.409, 0.789], [0.982, 1.68, 7.35], [8.19, 5.099, 8.503], [4.652, 0.505, 8.868], [6.409, 4.16, 2.604], [6.62, 0.213, 3.738], [3.815, 4.3, 4.257], [5.972, 3.035, 6.813], [3.746, 6.113, 4.484], [6.195, 2.424, 4.683], [6.733, 6.099, 0.756], [3.94, 2.207, 5.94], [0.466, 4.974, 2.539], [7.853, 5.153, 4.507], [7.845, 7.438, 5.201], [1.71, 2.223, 4.981], [0.062, 3.609, 6.417], [4.755, 8.478, 2.262], [4.558, 5.334, 1.237], [5.729, 5.156, 7.876], [3.399, 0.81, 3.847], [3.086, 2.43, 8.39], [2.159, 3.65, 3.944], [5.321, 3.683, 3.778], [8.376, 5.765, 6.935], [6.312, 6.565, 3.167], [4.819, 7.466, 8.761], [3.084, 4.45, 5.725], [8.304, 1.126, 5.515], [3.677, 2.017, 1.909], [0.184, 7.35, 3.009], [8.718, 3.754, 0.568]], "N": [[7.151, 6.343, 4.308], [5.451, 1.956, 5.925], [7.966, 4.335, 3.288], [1.744, 6.507, 7.942], [2.54, 5.894, 5.599], [4.325, 1.944, 0.329], [1.07, 4.0, 1.425], [2.212, 1.627, 1.928], [8.613, 1.14, 6.983], [6.027, 6.57, 8.337], [1.954, 8.236, 0.844], [4.791, 8.331, 5.682], [5.266, 8.472, 0.931], [6.542, 0.111, 7.512], [7.246, 0.019, 5.055], [3.131, 1.703, 4.936], [7.678, 2.506, 4.951], [0.737, 0.951, 4.645], [1.522, 5.046, 3.605], [6.404, 2.79, 1.765], [4.896, 4.362, 0.05], [3.785, 6.513, 0.55], [8.848, 4.983, 5.669], [5.952, 5.598, 1.994], [0.174, 6.305, 2.071], [4.46, 1.016, 2.791], [4.029, 8.516, 7.94], [7.89, 7.019, 6.602], [8.508, 7.76, 0.035], [1.382, 2.786, 6.431], [2.602, 8.524, 3.792], [0.538, 7.267, 4.491], [7.92, 1.149, 0.556], [5.7, 4.442, 6.556], [1.874, 1.577, 8.449], [8.811, 2.195, 2.67], [6.68, 2.671, 8.019], [2.201, 8.259, 6.23], [3.384, 4.786, 1.995], [8.576, 8.638, 2.547], [5.711, 7.904, 3.333]]}}, "run_times": ["melt and quenches on learned NEPs in LAMMPS, and an anneal on PET-MAD-S 1.6, 6 runs (100 atoms): 5,444 to 7,251 s each on 4 vCPUs (AMD EPYC).", "r²SCAN+rVV10 relaxation in VASP, 5 runs (100 atoms): 469 to 583 s each on 16 vCPUs (AMD EPYC).", "r²SCAN response to a field in VASP, 3 runs (100 atoms): 608 to 1,284 s each on 16 vCPUs (AMD EPYC).", "r²SCAN+rVV10 force constants in VASP, 2 runs (100 atoms): 398 to 745 s each on 16 vCPUs (AMD EPYC, Intel Xeon).", "r²SCAN+rVV10 elastic constants in VASP, 4 runs (100 atoms): 692 to 1,624 s each on 16 vCPUs (AMD EPYC).", "HSE06 levels in VASP, 3 runs (100 atoms): 52 to 67 s each on 16 vCPUs (AMD EPYC).", "r²SCAN optical spectrum in VASP, 3 runs (100 atoms): 177 to 328 s each on 16 vCPUs (AMD EPYC).", "r²SCAN+rVV10 force constants in VASP, with no result: 412 s on 16 vCPUs (AMD EPYC).", "r²SCAN+rVV10 elastic constants in VASP, with no result: 381 s on 16 vCPUs (AMD EPYC)."]}